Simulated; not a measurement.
{"formula": "BaSbSe2F", "space_group": "P4/nmm", "property": "Mössbauer parameters", "of": {"nucleus": "121Sb"}, "method": {"name": "r²SCAN+rVV10", "program": "dft", "known_error": "In our tests its isomer shifts missed 16 measured ones by 0.5 mm/s on average, and its quadrupole couplings missed 83 measured ones of various elements, three of them Sb's, by 10% in the median."}, "notes": ["The parameters are for atoms at rest. Velocities are for the γ ray of 37.13 keV. The coupling is eQVzz, for the ground level's tabulated quadrupole moment Q of −543 mb (Stone, IAEA, INDC(NDS)-0833, 2021).", "The isomer shift is against InSb, from the density at the nucleus by a straight line that is fitted to the measured shifts of 16 sites. In our tests that line put InSb itself at +0.47 mm/s, and not at zero. How well it ranks similar crystals hasn't been tested.", "Spin–orbit coupling is left out, which can move the gradients at and beside Sb. In our tests it moved some heavy elements' by next to nothing, and Bi's in Bi₂Se₃ by over half.", "The remaining notes are on the crystal's structure and ground state.", "The ground state's two gaps alone don't show whether spin–orbit coupling has inverted the bands."], "caution": "The crystal's structure or ground state is in some doubt; see the notes after the results.", "structure": {"origin_choice": 2, "cell": {"a": 4.2, "c": 14.651}, "sites": [["Ba", "2c", 0.25, 0.25, 0.1075], ["Sb", "2c", 0.25, 0.25, 0.6253], ["Se", "2c", 0.25, 0.25, 0.3915], ["Se", "2c", 0.25, 0.25, 0.797], ["F", "2a", 0.75, 0.25, 0]], "relaxed_in": "r²SCAN+rVV10", "starting_structure": "a calculated one from the Open Quantum Materials Database"}, "values": {"sites": {"Sb": {"isomer_shift_mm_per_s": -5.85, "quadrupole_coupling_mm_per_s": 8.83, "Vzz_1e21_V_per_m2": -20.1, "asymmetry": 0, "Vzz_axis": "along c (towards a neighbouring Se)"}}}, "ground_state": {"method": "r²SCAN+rVV10", "program": "dft", "energy_above_hull_meV_per_atom": 53, "magnetic_order": "none"}, "notes_on_the_results": {"notes": ["By Löwdin's projections, Sb's valence shell holds 1.87 s and 2.46 p electrons, of which the p orbital along the axis of Vzz holds 0.87 electrons, and the two across it 0.80 each on average. These counts move charge from anions to cations, so they compare only between sites with like neighbours, and to about 0.03 electron. In our tests an imbalance of under 0.2 electron followed the gradient poorly. In a few test crystals an s electron was worth about −19 mm/s of shift, and a p electron +1.", "The remaining notes are on the crystal's structure and ground state.", "The crystal lies 53 meV per atom above another structure of this formula, a measured one (COD 1101163) in space group P-1.", "In r²SCAN+rVV10, a gap as narrow as this crystal's is often half the real one, or less."]}, "run_times": {"this_property": ["r²SCAN+rVV10 single point with electric field gradients (10 atoms, 243 k-points): 14 s on 4 vCPUs (AMD EPYC).", "r²SCAN+rVV10 single point (10 atoms, 243 k-points): 21 s on 4 vCPUs (AMD EPYC).", "Together these used 2.3 vCPU-minutes."]}}